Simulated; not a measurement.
{"formula": "BaS3", "space_group": "P2_12_12", "property": "surface energy and band edges", "of": {"face": "(0 0 1)", "termination": "S, with S at 0.31 Å and BaS at 2.28 Å beneath it as cut"}, "method": {"name": "r²SCAN+rVV10 on a slab, with HSE06 for the band edges that are marked so", "program": "dft", "known_error": "In our tests on ten faces, ionisation energies were on average 0.4 eV off in HSE06 and 0.8 in r²SCAN, and up to 1.1 and 1.7 too low (MgO), and seven faces' affinities 0.3 and 0.4 eV off on average, and up to 0.9 and 1.2; the surface energy is untested."}, "notes": ["The band edges are the crystal's own, and leave out the face's states in the gap.", "The slab is bare and stoichiometric. A learned potential (PET-OMat) chose its cut and starting positions, from which r²SCAN+rVV10 relaxed it, with its middle held. A reconstruction may have been missed.", "The remaining notes are on the crystal's structure and ground state.", "A real form can lie above another if it is made at high pressure or temperature. DFT can also misrank two forms, as r²SCAN puts rutile above anatase, and hcp Co above bcc.", "The gap in r²SCAN+rVV10 is typically 20 to 30% too narrow, by our tests."], "structure": {"cell": {"a": 8.424, "b": 9.987, "c": 5.043}, "sites": [["Ba", "2a", 0, 0, 0.0142], ["Ba", "2b", 0, 0.5, 0.9727], ["S", "4c", 0.1861, 0.2092, 0.5925], ["S", "4c", 0.2447, 0.0076, 0.5308], ["S", "4c", 0.2499, 0.2491, 0.9857]], "relaxed_in": "r²SCAN+rVV10", "starting_structure": "a calculated one from the Materials Project", "slab": {"atoms": 64, "thickness_A": 20.2, "surface_cell": {"a": 8.42, "b": 9.99, "gamma": 90.0}}}, "values": {"surface_energy_J_per_m2": 0.48, "ionisation_energy_eV": 5.71, "electron_affinity_eV": 4.47, "ionisation_energy_hse06_eV": 6.19, "electron_affinity_hse06_eV": 4.2, "gap_at_face_eV": 0.61, "filled_surface_states_above_valence_top_eV": 0.63, "tensile_surface_stress_averaged_over_directions_N_per_m": 0.0, "outer_atoms_move_out_from_slab_middle_A": {"S": -0.01}}, "ground_state": {"method": "r²SCAN+rVV10", "program": "dft", "energy_above_hull_meV_per_atom": 59, "magnetic_order": "none"}, "notes_on_the_results": {"notes": ["The cut breaks 9.5 Ba–S (3.32 to 3.33 Å) bonds per nm², besides 2.4 Ba–S (3.92 Å) contacts, for the two new faces together.", "The remaining notes are on the crystal's structure and ground state.", "The crystal lies 59 meV per atom above another structure of this formula, one from the Materials Project in space group P-42_1m."]}, "run_times": {"this_property": ["The learned potential PET-OMat, first guess at the structure, which DFT may not use (16 atoms): 9 s on 4 vCPUs (Intel Xeon).", "The learned potential PET-OMat, screening and relaxations of candidate slabs, 3 runs (at most 128 atoms): from 52 s (1 face) to 6.3 min (12 faces) on 16 vCPUs, summing to 8.2 min.", "r²SCAN+rVV10 single point, 10 runs: from 9 s (32 atoms, 8 k-points, cell with vacuum) to 48 s (48 atoms, 24 k-points, cell with vacuum) on 16 vCPUs, summing to 4.7 min.", "r²SCAN+rVV10 single point (16 atoms, 84 k-points): 25 s on 4 vCPUs (Intel Xeon).", "r²SCAN+rVV10 single point, 2 runs (16 atoms): 11 s (36 k-points) and 31 s (42 k-points) on 4 vCPUs (Intel Xeon).", "r²SCAN+rVV10 single point (48 atoms, 6 k-points, cell with vacuum): 29 s on 16 vCPUs (AMD EPYC).", "r²SCAN+rVV10 relaxation in a fixed cell (48 atoms, 4 k-points, cell with vacuum, 7 steps): 53 s on 16 vCPUs (AMD EPYC).", "r²SCAN+rVV10 relaxation in a fixed cell, 5 runs (cell with vacuum): from 28 s (48 atoms, 4 k-points, 6 steps) to 62 s (80 atoms, 4 k-points, 5 steps) on 16 vCPUs (AMD EPYC), summing to 3.7 min.", "r²SCAN+rVV10 single point with band energies, 3 runs (cell with vacuum): from 67 s (64 atoms, 12 k-points, bands at 14 k-points) to 1.9 min (80 atoms, 6 k-points, bands at 14 k-points) on 16 vCPUs (AMD EPYC), summing to 4.3 min.", "r²SCAN+rVV10 single point with band energies, 2 runs (16 atoms, bands at 1 k-point): 13 s (32 k-points) and 13 s (24 k-points) on 4 vCPUs (Intel Xeon).", "HSE06 single point with band energies (16 atoms, 32 k-points, bands at 3 k-points): 18 s on 32 vCPUs (AMD EPYC).", "HSE06 single point, 3 runs (cell with vacuum): from 52 s to 93 s (both of those: 48 atoms, 4 k-points) on 16 vCPUs (AMD EPYC), summing to 3.7 min.", "Together these used 7.2 vCPU-hours.", "These runs were for 3 cuts of its faces together."]}}